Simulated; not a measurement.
{"formula": "SmIr2Si2", "space_group": "I4/mmm", "property": "electric field gradients and quadrupole couplings", "method": {"name": "r²SCAN", "program": "our DFT code", "known_error": "These runs use's own PAW data, which differ from the ground state's."}, "notes": ["The gradients are for atoms at rest. Vzz is the tensor's principal value of largest size. A coupling is the size of eQVzz/h, for the isotope's tabulated quadrupole moment Q (Stone, IAEA, INDC(NDS)-0833, 2021).", "Spin–orbit coupling is left out, which can move the gradients at and beside Ir. In our tests it moved some heavy elements' by next to nothing, and Bi's in Bi₂Se₃ by over half.", "In our tests on five metals of lanthanides with 4f in the core, each relaxed in both codes, our DFT code's and VASP's gradients at atoms other than the lanthanide and Pt differed by up to a quarter, and small ones and their asymmetries by more.", "Any hyperfine field from the 4f moments of Sm is left out.", "The remaining notes are on the crystal's structure and ground state.", "Sm is calculated as trivalent, with its 4f electrons held in the core, so their moment and levels are left out. Its PAW file is pslibrary's, regenerated with an added f projector that was set by agreement with VASP.", "The ground state's values with spin–orbit coupling are our DFT code's without it, plus the changes that VASP finds in r²SCAN, since our DFT code can't add it with our PAW files that hold 4f electrons in the core."], "caution": "Some of these results are doubtful; see the notes after them.", "values": {"sites": {"Sm": {"Vzz_1e21_V_per_m2": null}, "Ir": {"Vzz_1e21_V_per_m2": -3.66, "asymmetry": 0.0, "Vzz_axis": "along c", "isotope": "191Ir", "quadrupole_coupling_size_MHz": 72.2, "highest_NQR_line_MHz": 36.1}, "Si": {"Vzz_1e21_V_per_m2": 0.97, "asymmetry": 0.0}}}, "structure": {"cell": {"a": 4.084, "c": 10.049}, "sites": [["Sm", "2a", 0, 0, 0], ["Ir", "4d", 0, 0.5, 0.25], ["Si", "4e", 0, 0, 0.3759]], "relaxed_in": "r²SCAN", "starting_structure": "a calculated one from the Materials Project"}, "ground_state": {"method": "r²SCAN", "program": "our DFT code", "energy_above_hull_meV_per_atom": 0, "magnetic_order_without_4f_moments": "none"}, "notes_on_the_results": {"notes": ["In 10²¹ V/m², Vzz comes out as −7.53 (asymmetry 0.00) at Sm. That isn't given as a value, since the 4f electrons are frozen as a round shell, which leaves out their own gradient.", "By Löwdin's projections in our DFT code, Ir's d orbitals hold 8.08 electrons, and dxy + dx²−y² − (dxz + dyz)/2 − dz² is −0.14, with z along the axis of Vzz. These counts move charge from anions to cations, so they compare only between sites with like neighbours, and to about 0.03 electron. A positive imbalance makes Vzz more positive, but uneven p orbitals, which aren't counted, often outweigh it.", "The gradient at Ir is less sure than the known error says.", "At Si, a coarser mesh of k-points may change the gradient by up to a quarter, or by 0.04 × 10²¹ V/m² where it is small.", "The remaining notes are on the crystal's structure and ground state.", "Learned potentials relaxed some other structures of this formula and put them higher, and DFT didn't calculate them, so one may still be lower."]}, "run_times": {"this_property": ["Our DFT code, r²SCAN single point with electric field gradients (5 atoms, 4,608 k-points): 53 s on 4 vCPUs (Intel Xeon).", "Our DFT code, r²SCAN single point with electric field gradients on a coarser k-mesh as a check (5 atoms, 2,304 k-points): 13 s on 4 vCPUs (Intel Xeon).", "Our DFT code, r²SCAN single point (5 atoms, 1,125 k-points): 10 s on 4 vCPUs (AMD EPYC).", "Together these used 5.1 vCPU-minutes."]}}